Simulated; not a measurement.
{"formula": "MnAu2", "space_group": "Cmcm", "property": "magnetic ground state among collinear orders", "method": {"name": "r²SCAN", "program": "dft", "known_error": "On metals of V to Ni other than oxides and halides in our tests, it told rightly whether a magnet has a net moment or is an antiferromagnet in 82 of 96, made strong magnets' net moments 14% too large on average, and gave moments to 13 of 22 that have no magnetic order. Its competing phases and elements may have used any of our builds. Put on one zero, their energies agreed within 0.13 meV per atom in nine of ten, but about one magnetic run in fifty ended in another state."}, "notes": ["The moments are spins alone, and a site's is that within a sphere whose radius is about 0.4 of its atom's shortest bond.", "The values with spin–orbit coupling rest on a further run, with no atom moved and the spins started along c. All the others leave it out.", "Plain r²SCAN's moments in the antiferromagnetic metals that we tested were about right where the measured ones are large, but 1 to 2 μB too high where those are about 2 μB or less. Plain r²SCAN also gives moments, small or large, to many metals that have no magnetic order.", "r²SCAN's large moments on Mn made several metals' volumes over 5% too large in our tests."], "caution": "Some of these results are doubtful; see the notes after them.", "structure": {"cell": {"a": 3.779, "b": 12.624, "c": 4.233}, "sites": [["Mn", "4c", 0, 0.0893, 0.25], ["Au", "4c", 0, 0.4253, 0.25], ["Au", "4c", 0, 0.752, 0.25]], "relaxed_in": "r²SCAN", "starting_structure": "a calculated one from the Alexandria database"}, "values": {"magnetic_order": "antiferromagnetic", "kind_of_order_is_decided_in_this_method": true, "net_moment_μB_per_formula_unit": 0.0, "site_moments_μB": {"Mn": [4.25, -4.25]}, "with_spin_orbit": {"sizes_of_spin_moments_μB": {"Mn": 4.24}}, "without_it_on_the_same_k_points": {"sizes_of_spin_moments_μB": {"Mn": 4.25}}, "list_of_orders": [{"order": "the ground state's order (spins opposed in half of the Mn–Mn pairs at 3.19 Å, none at 3.67 Å, half at 4.96 Å and all at 6.69 Å)", "energy_meV_per_magnetic_atom": -59}, {"order": "spins opposed in half of the Mn–Mn pairs at 3.19 Å, none at 3.67 Å, half at 4.96 Å and none at 6.69 Å", "energy_meV_per_magnetic_atom": -19.1}, {"order": "spins opposed in none of the Mn–Mn pairs at 3.19 Å, none at 3.67 Å, all at 4.96 Å and all at 6.69 Å", "energy_meV_per_magnetic_atom": -6.7}, {"order": "spins opposed in all of the Mn–Mn pairs at 3.19 Å, all at 3.67 Å, half at 4.96 Å and half at 6.69 Å", "energy_meV_per_magnetic_atom": -5.4}, {"order": "parallel spins", "energy_meV_per_magnetic_atom": 0}]}, "measured": ["Measured on MnAu2 (tetragonal, I4/mmm): saturation moment per atom 1.16 μB (in a saturating field, field-induced ferromagnetic state, extrapolated to infinite field and 0 K, magnetization).", "Measured on MnAu2 (tetragonal, I4/mmm): saturation moment per atom 1.13 μB (in a saturating field, field-induced ferromagnetic state, fields up to 300 kOe, pulsed-field magnetization)."], "ground_state": {"method": "r²SCAN", "program": "dft", "energy_above_hull_meV_per_atom": 31}, "notes_on_the_results": {"notes": ["By their coarse meshes of k-points, the list's energies can be several meV off.", "The crystal's relaxation moved far from the starting structure.", "The crystal lies 31 meV per atom above another structure of this formula, one from the Materials Project in space group I4/mmm.", "Spins are opposed in half of the Mn–Mn pairs at 3.09 Å and in none at 3.78 Å.", "This is the lowest state found from 14 collinear starts. The list's distances and energies, per Mn, are from rougher runs with fewer k-points, on the structure relaxed from parallel spins. With the two compared states relaxed and with the full k-points, this state lies 71 meV per Mn below parallel spins. The list leaves out further states, from +12.2 up.", "In its magnetic order, a distortion strains the crystal by up to 1.9% and shifts atoms by up to 0.01 Å, which is averaged out in the structure that is given."]}}